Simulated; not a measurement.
{"material": "SrCu5", "structure_type": "space group P6/mmm", "space_group": "P6/mmm (191)", "method": "Plane-wave PAW DFT, on a perfect, fully ordered crystal. r²SCAN, PBEsol and RPBE each relaxed it at 0 K within its space group, and searched its primitive cell for a lower electronic or magnetic state. Each keeps its own lattice. The main method is r²SCAN, whose lattice and moments any further method takes, with no such search. Spin–orbit coupling is left out unless it's named. The linearised Boltzmann equation was solved with harmonic phonons and their couplings from density-functional perturbation theory. It leaves out thermal expansion, anharmonicity, defects, and scattering by other electrons or by spins. A mean resistivity is that of the mean conductivity. A mean free path is the Fermi surface's ρλ over the resistivity, unless it's weighted by the current.", "lab_check": "This method missed its lab check. At room temperature the main method differed from the measured phonon-limited resistivities of 10 compounds by a factor of 1.6 on average (7 too low). Studies of one compound can differ by 70%. It differed from 16 less certain values, most of which include defects' resistance, by a factor of 1.9 on average (15 too low).", "conventional_cell_by_method": {"r²SCAN": {"a_A": 5.2156, "c_A": 3.9839}, "PBEsol": {"a_A": 5.1629, "c_A": 3.9748}, "RPBE": {"a_A": 5.3555, "c_A": 4.0972}}, "primitive_cell_in_r²SCAN": {"vectors_A": [[5.2156, 0.0, 0.0], [-2.6078, 4.5169, 0.0], [0.0, 0.0, 3.9839]], "fractional_sites": [["Sr", 0.0, 0.0, 0.0], ["Cu", 0.3333, 0.6667, 0.0], ["Cu", 0.6667, 0.3333, 0.0], ["Cu", 0.5, 0.0, 0.5], ["Cu", 0.0, 0.5, 0.5], ["Cu", 0.5, 0.5, 0.5]]}, "by_method": {"r²SCAN": {"resistivity_uohm_cm": {"295 K": {"along a": 13.6, "along c": 6.84, "mean": 10.2}, "373 K": {"along a": 17.3, "along c": 8.74, "mean": 13.0}, "673 K": {"along a": 30.7, "along c": 15.5, "mean": 23.1}}, "at_295_K": {"mean_free_path_nm": {"along a": 10.5, "along c": 10.5}, "current_weighted_mean_free_path_nm": {"along a": 12.8, "along c": 11.2}}, "on_the_0_K_Fermi_surface": {"electron_phonon_coupling": 0.308, "transport_coupling": {"along a": 0.283, "along c": 0.336}, "log_mean_phonon_meV": 13.5, "squared_plasma_energy_eV2": {"along a": 23.8, "along c": 56.8}}}, "PBEsol": {"resistivity_uohm_cm": {"295 K": {"along a": 13.2, "along c": 7.35, "mean": 10.4}, "373 K": {"along a": 16.8, "along c": 9.22, "mean": 13.2}, "673 K": {"along a": 29.7, "along c": 15.5, "mean": 22.7}}, "at_295_K": {"mean_free_path_nm": {"along a": 9.62, "along c": 9.81}, "current_weighted_mean_free_path_nm": {"along a": 11.5, "along c": 10.6}}, "on_the_0_K_Fermi_surface": {"electron_phonon_coupling": 0.306, "transport_coupling": {"along a": 0.28, "along c": 0.346}, "log_mean_phonon_meV": 13.9, "squared_plasma_energy_eV2": {"along a": 24.4, "along c": 53.0}}}, "RPBE": {"resistivity_uohm_cm": {"295 K": {"along a": 13.1, "along c": 5.87, "mean": 9.29}, "373 K": {"along a": 16.8, "along c": 7.54, "mean": 11.9}, "673 K": {"along a": 30.5, "along c": 13.8, "mean": 21.7}}, "at_295_K": {"mean_free_path_nm": {"along a": 11.6, "along c": 12.7}, "current_weighted_mean_free_path_nm": {"along a": 13.9, "along c": 13.1}}, "on_the_0_K_Fermi_surface": {"electron_phonon_coupling": 0.268, "transport_coupling": {"along a": 0.252, "along c": 0.272}, "log_mean_phonon_meV": 12.6, "squared_plasma_energy_eV2": {"along a": 22.0, "along c": 53.6}}}, "r²SCAN with spin–orbit coupling": {"resistivity_uohm_cm": {"295 K": {"along a": 13.7, "along c": 6.92, "mean": 10.3}, "373 K": {"along a": 17.5, "along c": 8.84, "mean": 13.2}, "673 K": {"along a": 31.0, "along c": 15.7, "mean": 23.4}}, "at_295_K": {"mean_free_path_nm": {"along a": 10.4, "along c": 10.4}, "current_weighted_mean_free_path_nm": {"along a": 12.8, "along c": 11.1}}, "on_the_0_K_Fermi_surface": {"electron_phonon_coupling": 0.3, "transport_coupling": {"along a": 0.278, "along c": 0.327}, "log_mean_phonon_meV": 13.5, "squared_plasma_energy_eV2": {"along a": 23.7, "along c": 56.2}}}}, "mean_resistivity_at_295_K": {"range_across_methods_as_percent_of_their_mean": 11.0, "over_copper's_in_the_same_functional": {"r²SCAN": 6.16, "PBEsol": 6.43, "RPBE": 4.98, "r²SCAN with spin–orbit coupling": 6.22}}, "convergence_in_r²SCAN_at_295_K": {"meshes": {"electrons": [12, 12, 16], "phonons": [3, 3, 4], "scattering": [12, 12, 16]}, "compared_with": "only a scattering mesh of half the divisions", "largest_change_of_the_resistivity_along_an_axis_percent": -0.4}, "run_times": ["r²SCAN relaxation of the crystal, with a search for lower electronic states, in the DFT code (6 atoms): 101 s on 32 vCPUs (Intel Xeon).", "PBEsol relaxation of the crystal, with a search for lower electronic states, in the DFT code (6 atoms): 25 s on 32 vCPUs (AMD EPYC).", "RPBE relaxation of the crystal, with a search for lower electronic states, in the DFT code (6 atoms): 66 s on 32 vCPUs (AMD EPYC 9755).", "r²SCAN phonons and phonon-limited resistivity, in the DFT code, 2 runs (6 atoms): 143 to 201 s each on one H100.", "PBEsol phonons and phonon-limited resistivity, in the DFT code, 2 runs (6 atoms): 131 to 137 s each on one H100.", "RPBE phonons and phonon-limited resistivity, in the DFT code, 2 runs (6 atoms): 130 to 152 s each on one H100.", "r²SCAN with spin–orbit coupling phonons and phonon-limited resistivity, in the DFT code, 2 runs (6 atoms): 414 to 571 s each on one H100."]}